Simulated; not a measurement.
{"formula": "CaZn2Sn2", "space_group": "P2_1/m", "property": "optical response and colour of a metal", "method": {"name": "r²SCAN", "program": "dft", "known_error": "In our tests on 21 metals, its reflectance near 633 nm missed the measured one by 4 percentage points in the median, but by 19 to 28 in copper, TiN and AuAl₂, and in an earlier test by 38 in VN."}, "notes": ["The spectrum is that of independent particles, without local fields or spin–orbit coupling. The free electrons' damping isn't calculated, but taken as 0.1 eV. The transitions between bands are smeared by 0.1 eV, and their lifetimes, which would smooth peaks and dips, are left out.", "A reflectance is a flat surface's at normal incidence, and the colour is that of its mirror reflection in daylight. They and ε are means over polarisations. The film is free-standing and has that mean ε, and the sunlight is AM1.5G. The sphere is far smaller than the wavelength, and a value for a range is a mean over photon energy. The dip is the lowest clear local minimum from 390 to 750 nm, and its place is only rough.", "The lowest plasmon is taken as the first energy at which ε₁ rises through zero with an ε₂ under 2, or under 5 if that zero is sharp. The strongest peak of energy loss can lie far higher. Over 8 eV ε₁ often grazes zero, so the plasmon can be many eV wide, and another zero could have counted. Its energy hasn't been tested against measurement.", "The remaining notes are on the crystal's structure and ground state.", "r²SCAN puts grey tin, the reference for Sn, about 0.1 eV per atom too far below white tin, the metal (against the real difference in Mehl et al., arXiv:2010.07168). So a metal's formation energy can be about 0.1 eV too high for each Sn atom, as our fit to measured intermetallics also finds, with a wide scatter. That changes its energy above the hull only where elemental Sn is a competing phase."], "values": {"unscreened_plasma_energy_of_free_electrons_eV": 4.14, "least_unscreened_plasma_energy_over_polarisations_eV": 1.46, "polarisation_of_plasmon_and_onset": "in the direction in which the crystal conducts best", "lowest_plasmon_eV": 12.53, "interband_onset_eV": null, "reflectance_percent": {"450 nm": 62, "550 nm": 57, "633 nm": 53, "650 nm": 54}, "permittivity_at_633_nm": {"ε1": 7.6, "ε2": 25}, "dip_in_reflectance": {"wavelength_nm": 620, "reflectance_percent": 53}, "interband_ε2": {"0.5 eV": 39, "0.75 eV": 20, "1 eV": 17, "1.25 eV": 18, "1.5 eV": 24, "2 eV": 25, "3 eV": 23, "5 eV": 4.9}, "colour_CIELAB": {"L*": 80, "a*": -1, "b*": -5, "C*": 5}, "sunlight_absorbed_by_an_opaque_piece_percent": 41, "daylight_through_a_10_nm_film_percent": 15, "width_of_hyperbolic_range_eV": 0.62, "absorption_of_a_small_sphere_in_water_um2_per_um3": {"400 to 700 nm": 9.4, "700 to 1350 nm": 4.9}, "mean_interband_ε2_from_800_to_2500_nm": 21}, "structure": {"cell": {"a": 4.643, "b": 4.444, "c": 11.259, "beta": 90.96}, "sites": [["Ca", "2e", 0.2125, 0.25, 0.2478], ["Zn", "2e", 0.2495, 0.25, 0.64], ["Zn", "2e", 0.8099, 0.25, 0.9973], ["Sn", "2e", 0.3099, 0.25, 0.8683], ["Sn", "2e", 0.7462, 0.25, 0.5043]], "relaxed_in": "r²SCAN", "starting_structure": "a guess, made by putting other elements into another crystal's structure, and relaxing or resizing it with learned potentials"}, "ground_state": {"method": "r²SCAN", "program": "dft", "energy_above_hull_meV_per_atom": 54, "magnetic_order": "none"}, "notes_on_the_results": {"notes": ["The free electrons' plasma energy is 4.14 eV (5.3 along a, 4.6 along b and 1.5 along c). The plasmon is given for light polarised in the direction in which the crystal conducts best. That polarisation's ε₁ first rises through zero at 1.79 eV, but with an ε₂ of 21 that is too damped to count as a plasmon. The lowest zero that is sharp, or has little loss, is the plasmon at 12.53 eV.", "Up to 8 eV, the mean ε₂ of the transitions between bands has a local peak of 29 at 2.5 eV. For light polarised in the direction in which the crystal conducts best, the ε₂ of the transitions between bands is already over 1 at 0.3 eV, the lowest energy that is looked at, so no onset is given. A clear window, in which it stays under 1 just above the plasmon, is looked for only where the plasmon lies under 5 eV.", "At 633 nm, by axis, ε is 1.7 + 21i at 18° from a, 8.1 + 19i along b and 13 + 35i at 17° from c. Depending on the polarisation, the reflectance runs from 49 to 59%, a contrast of 10 points.", "The absorption of a small sphere of it in water has no strong, clear peak between 0.5 and 5 eV, but rises to 87 μm² per μm³ by 5 eV. The sphere's plasmon needs ε₁ near −3.5 and a small ε₂.", "From 0.39 eV to 1.01 eV the crystal is hyperbolic: ε₁ is negative for one polarisation and positive for another, and in both larger in size than ε₂. The loss matters least at 0.76 eV, where ε is −46 + 24i along b and 24 + 12i along c. Its lower end is set by the positive ε₁, and just beyond it ε is 19 + 19i along c. Its upper end is set by the negative ε₁, and just beyond it ε is −16 + 16i along b."]}, "run_times": {"this_property": ["r²SCAN single point with independent-particle optics (10 atoms, 252 k-points, 126-point k-mesh for the optics, 140 bands, k·p interpolation between the k-points): 2.0 min on 4 vCPUs (AMD EPYC)."]}}